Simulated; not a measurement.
{"formula": "CaNiSn3", "space_group": "Cmmm", "property": "Bader charges", "method": {"name": "r²SCAN, with Bader's analysis of the density", "program": "our DFT code", "known_error": "In our tests on over 100 crystals, our DFT code's and VASP's mean charges of an element differed by 0.01 e in the median, and by about 0.3 e at most, in perchlorates, where our DFT code's match a calculation with all the electrons."}, "notes": ["Sites are numbered by element in the order of the structure's list, and are given only where an element's atoms differ by 0.05 e or more.", "A Bader charge is not an oxidation state: in a salt it's usually smaller, and in an alloy it also counts how the atoms share the space.", "Our own script averages the atoms' charges, and gives any maximum of the density on a bond between two like atoms of a non-metal or metalloid to those atoms.", "Electrons between the atoms, as in an electride, count as an atom's unless the density has a maximum there.", "The values leave out spin–orbit coupling."], "caution": "The crystal's structure or ground state is in some doubt; see the notes after the results.", "values": {"mean_charges_e": {"Ca": 1.4, "Ni": -0.62, "Sn": -0.26}, "charges_of_unlike_sites_e": {"Sn1": -0.02, "Sn2": -0.03, "Sn3": -0.73}, "mean_basin_volumes_Å3": {"Ca": 15.1, "Ni": 17.7, "Sn": 29.0}}, "structure": {"cell": {"a": 4.463, "b": 23.967, "c": 4.479}, "sites": [["Ca", "4i", 0, 0.1684, 0], ["Ni", "4j", 0, 0.3896, 0.5], ["Sn", "4i", 0, 0.4401, 0], ["Sn", "4j", 0, 0.0602, 0.5], ["Sn", "4j", 0, 0.2864, 0.5]], "relaxed_in": "r²SCAN", "starting_structure": "a calculated one from the Alexandria database"}, "ground_state": {"method": "r²SCAN", "program": "our DFT code", "energy_above_hull_meV_per_atom": 0, "magnetic_order": "none"}, "notes_on_the_results": {"notes": ["The remaining notes are on the crystal's structure and ground state.", "Learned potentials relaxed some other structures of this formula and put them higher, and DFT didn't calculate them, so one may still be lower."]}, "run_times": {"this_property": ["Our DFT code, r²SCAN single point with Bader charges (10 atoms, 432 k-points): 47 s on 4 vCPUs (AMD EPYC)."]}}